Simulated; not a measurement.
{"defect": "a dangling bond on Si, backed by three Si", "passivant": "OH", "place": "0.6 Å into the Si from interface 2, the lower (001) face of Si under Al₂O₃", "stack": "Al₂O₃ on Si(001)", "series": ["one dangling bond's passivants (at H126, a dangling bond on Si, backed by three Si) in a stack of Al₂O₃ on Si(001), by the passivant", "OH on the dangling bonds in a stack of Al₂O₃ on Si(001)"], "model": "The clean cell has 255 atoms and is 10.9 × 10.9 Å in the plane. It repeats 17 Å of Si and 15 Å of amorphous Al₂O₃, with no vacuum. The cell is a periodic stack of 17 Å of Si(001), at its own r²SCAN lattice in the plane, and 15 Å of amorphous Al₂O₃, of about 3.2 g/cm³. The channel's two faces have 24 Si–O and 4 Si–H bonds, and 2 Si–Si between their own atoms. The film has just enough oxygen to close every shell. The learned potentials NEP89 and PET-MAD melted the film and cooled it over about 110 ps, with restraints that kept the faces' chosen bonds, the layers and a small dipole, and kept it from crystallising. It was chosen from several such quenches for a clean gap and a weak field in the channel, in r²SCAN. r²SCAN made and undid 12 defects in it, to let it settle, and relaxed its atoms and its period. A real interface has many local structures, and this is only one model. The disorder of so small a cell leaves a built-in field of about 0.7 V/nm in the film, in HSE06, which shifts its levels with depth.", "method": "Plane-wave PAW DFT in our DFT code, with waves that fade out about a cutoff of 510 eV and end at 561, the one k-point (¼, ¼, ¼) and 0.01 eV of Gaussian smearing. The meta-GGA r²SCAN and the screened hybrid HSE06 each relaxed all the atoms, at a fixed lattice. The learned potential PET-MAD, which knows no charge, relaxed 11 starts of the bare defect and 50 with the passivant, and proposed their forms. Rough neutral single points, and then the relaxed states' orbitals, suggested which charges could be stable with the Fermi level between about -1.6 and 2.1 eV on HSE06's scale below. No charge past ±4 was tried, nor past ±2 in a cell that differs from the clean one only by an O atom or an added H. r²SCAN relaxed the likeliest forms, and any that were built by rule, with the charge +1, 0 or −1 when bare and 0 with the passivant. In each charge that the passivated one held, it also relaxed any new form among the lowest two that another learned potential found from those forms and 32 or more distortions. For the passivated defect that search had two rounds, whose starts and forms are counted together, repeats included. The second had more and other distortions, and handed up to twice as many forms to r²SCAN. HSE06 relaxed the lowest of them, and further starts. Each charge's lowest state was then solved again with a free spin and a search for lower electronic states. A charge counts only if it stays at the defect, and its periodic images are removed by this study's own solution of Komsa and Pasquarello's model for layered dielectrics. The single points are only of the charges that HSE06 holds. So small a cell can't show a shallow level. A layer's band edges are calculated apart, in the same functional on a k-mesh, and lined up by the potential at its inner atoms. They are the bulk material's, and lack a thin layer's confinement, though a monolayer's are those of the lone sheet. A crystal's have r²SCAN's shift from spin–orbit coupling, which nothing else has, and a glass's lie in the tails of its bands. No energy has vibrations or temperature.", "known_errors": "Against 10 measured activation energies of H₂'s reaction with dangling bonds and of the H's loss, with zero-point terms, HSE06 was 0.35 eV off on average (16% of their size). That missed our marks, but beat predicting no change between like cases. The others' mean misses were: HISS 0.36 eV (17%), r²SCAN 0.39 eV (18%). At the Si and Ge of a channel, its barriers counted from H₂ in the gas were on average 0.33 eV too low (21%), and its energies to free an H atom 0.48 eV too high (18%). Some of the measured barriers count from H₂ dissolved in the oxide, which could move that first error by 0.1 eV (6%) either way. Those are all in Si, SiGe, SiC or SiO₂, and no other material's, passivant's or step's energy was checked. r²SCAN's anharmonic X–H stretches were on average 2.6% from 12 measured ones, some of them on free surfaces. That failed our check, as it did no better between like cases than predicting no change. Against 10 measured levels of dangling bonds at Si and SiC under SiO₂, HSE06 was 0.58 eV off on average (28% of the gap). That failed our check, as it did no better between like cases than predicting no change. On Si its +1/0 levels were on average 0.31 eV too low (28%), and its 0/−1 levels 0.13 eV too high (12%). On SiC those of a C adatom over a second-layer C, which may not be the measured centre, were 2.01 eV too high (62%). Against 46 measured levels of main-group defects in bulk crystals, placed in the middle of such stacks' channels, HSE06 gave a value for 43, and was 0.13 eV off on average (7% of the gap). That missed our marks, but beat predicting no change between like cases. Against 24 measured levels of transition metals placed likewise, HSE06 was 0.18 eV off on average (13% of the gap). That passed our check. Against 9 measured levels in insulators, which are less surely assigned, HSE06 gave a value for 7, and was 0.54 eV off on average (8% of the insulator's calculated gap), mostly too low. That missed our marks, but beat predicting no change between like cases. Against 36 measured valence offsets at insulators, HSE06 was 0.73 eV off on average (36% of their size), mostly too low. That missed our marks, but beat predicting no change between like cases. HSE06's isotropic hyperfine couplings were a median of 22% from 9 measured ones. That missed our marks, but beat predicting no change between like cases. This stack's HSE06 barrier for holes from Si into amorphous Al₂O₃, as a mean over its interfaces, is 0.44 eV (14%) under the median of 4 laboratories' measurements, which span 0.8 eV. This stack's HSE06 barrier for electrons from the valence edge of Si into amorphous Al₂O₃, as a mean over its interfaces, is 0.74 eV (22%) under the median of 2 laboratories' measurements. A 4×4 k-mesh moved r²SCAN's formation energies of seven defects by up to 0.03 eV (about 1%) in a stack on Si that is 12 Å wide, and a Si vacancy's by 0.18 eV (about 5%) in one of 11 Å. The search for forms had one round unless the method says two, and it can miss a lower one, above all in a glass. After one round, a harder search put some charge over 0.1 eV lower in r²SCAN in 18 of 70 random defects, by 0.55 eV on average (19% of those formation energies) and up to 1.3. After two, a third round did so in 8 of 50 others, by 0.47 eV on average (23% of those formation energies) and up to 1.0. A state with fewer than two unpaired electrons had our DFT code's light search for lower electronic states, and its standard one lowered none of 180 such states. In 139 defects, VASP's r²SCAN levels on the same structures differed by 0.02 eV on average (0.8% of the first layer's HSE06 gap). In 73 cases drawn at random, a wider search from another seed found a passivated form over 0.1 eV lower in r²SCAN for 21, by up to 3.44 eV (74% of its binding energy). In 69 cases, VASP's r²SCAN binding energy on the same structures differed by 0.03 eV on average (0.5%).", "notes": ["The stack was built round an H atom at this site, so a larger passivant may have less room than one that was there as the insulator grew.", "In each charge the search preferred forms in which the passivant stays as a cap on that atom. One with other bonds can be lower.", "With the passivant: No other charge was run, as no form had an orbital at the defect that could take one in that range. This cell can't show a shallow level.", "With the passivant: The defect may have further levels in its own layer's wider gap, since a charge whose orbital lies in the bands of Si can't be kept on it here.", "With the passivant: In charge 0 it lies 0.5 Å into the amorphous Al₂O₃ from interface 2, the lower (001) face of Si under Al₂O₃."], "conventions": "Edges, levels and orbitals count from each functional's own valence edge of Si, where that layer comes nearest to the bare defect. A built-in field makes that edge vary with depth, which moves any energy that changes the charge. A binding energy is what it takes to remove the passivant, and a reaction energy is negative where passivation gives energy off. An energy at an edge or at mid-gap has the Fermi level there in Si, and each defect in its lowest held charge. Atoms keep their numbers in the clean stack, added ones follow those, and z runs across the layers. Each near atom is at its periodic image nearest the defect, so a bond may cross the cell's edge. An IAO charge is an atom's charge in our DFT code's intrinsic atomic orbitals.", "band_edges_eV": {"HSE06": {"Si": {"valence": 0.0, "conduction": 1.13}, "amorphous Al₂O₃": {"valence": -3.43, "conduction": 2.01}}, "HISS": {"Si": {"valence": 0.0, "conduction": 1.41}, "amorphous Al₂O₃": {"valence": -3.88, "conduction": 2.63}}, "TASK": {"Si": {"valence": 0.0, "conduction": 1.0}, "amorphous Al₂O₃": {"valence": -3.11, "conduction": 3.01}}, "r²SCAN": {"Si": {"valence": 0.0, "conduction": 0.76}, "amorphous Al₂O₃": {"valence": -2.83, "conduction": 1.54}}, "G₀W₀ from HSE06, in the bulk crystal, on HSE06's scale, with no like correction to the defect's levels": {"known_error": "G₀W₀'s edges aren't shown to be better than the hybrids'. It has no vertex terms or vibrations, its gap of Si is 1.41 eV, or 26% over the 1.12 measured at room temperature, and a start from r²SCAN made seven crystals' gaps 6 to 15% narrower.", "Si": {"valence": -0.55, "conduction": 0.86}}}, "binding_energy_eV": {"against a free OH radical": {"with both in charge 0": {"HSE06": 4.82, "HISS": 4.89, "r²SCAN": 4.93}, "at the valence edge": {"HSE06": 4.8, "HISS": 4.76, "r²SCAN": 4.93}, "at mid-gap": {"HSE06": 4.82, "HISS": 4.89, "r²SCAN": 4.93}, "at the conduction edge": {"HSE06": 4.46, "HISS": 4.59, "r²SCAN": 4.67}}}, "reaction_energy_at_mid-gap_eV": {"exchanging atoms with O₂ molecules and H₂ molecules": {"HSE06": -4.43, "HISS": -4.66, "r²SCAN": -4.48}, "from H₂O, giving off 1/2 H₂": {"HSE06": -1.82, "HISS": -1.9, "r²SCAN": -1.99}}, "effect on the gap of Si": {"bare, it has a deep level in the gap; with the passivant, it is neutral across the gap": ["HSE06", "HISS", "r²SCAN"]}, "lowest_held_charges_as_the_Fermi_level_rises_through_that_gap": {"bare": {"HSE06": ["+1", "0", "−1"], "HISS": ["+1", "0", "−1"], "TASK": ["0", "−1"], "r²SCAN": ["0", "−1"]}, "passivated": {"HSE06": ["0"], "HISS": ["0"], "r²SCAN": ["0"]}}, "charge_transition_levels_eV": {"bare": {"+1/0": {"HSE06": 0.02, "HISS": 0.13, "TASK": -0.4, "r²SCAN": -0.25}, "0/−1": {"HSE06": 0.76, "HISS": 1.11, "TASK": 0.39, "r²SCAN": 0.5}}, "passivated": "No deep level was found."}, "agreement_of_the_functionals": {"spread_of_the_binding_energy_at_mid-gap": "0.11 eV, or 2% of HSE06's binding energy", "all_give_the_reaction_with_the_elements_one_sign": true, "all_give_one_effect_on_the_gap": true}, "bare_at_mid-gap_in_HSE06": [{"charge": "0", "net_spin_moment_mu_B": 1, "atoms": [{"atom": "Si8", "bonds_angstrom": {"Si16": 2.33, "Si15": 2.331, "Si5": 2.393}, "bond_angles_degrees": [107.6, 109.2, 111.8], "iao_charge": -0.06, "iao_charge_in_the_clean_stack": 0.07}], "largest_move_of_a_host_atom_angstrom": {"within 5 Å": 0.07, "beyond": 0.01}, "hirshfeld_spins": {"Si8": 0.58}, "hyperfine_couplings_MHz": [{"atom": "Si8", "isotope": "Si-29", "isotropic": -276.8, "principal_values": [-412.9, -209.4, -208.2]}, {"atom": "Si23", "isotope": "Si-29", "isotropic": -39.3, "principal_values": [-46.4, -36.4, -35.0]}, {"atom": "Si22", "isotope": "Si-29", "isotropic": -29.9, "principal_values": [-35.8, -27.5, -26.3]}, {"atom": "Si5", "isotope": "Si-29", "isotropic": -10.9, "principal_values": [-19.5, -7.1, -6.2]}], "localised_orbitals": [{"eV": -0.3, "spin": "up", "filling": 1.0, "share_on_the_near_atoms": 0.58, "largest_shares": {"Si8": 0.27, "Si15": 0.05, "Si23": 0.04, "Si16": 0.04}}, {"eV": 1.17, "spin": "down", "filling": 0.0, "share_on_the_near_atoms": 0.7, "largest_shares": {"Si8": 0.39}}], "included_correction_for_periodic_images_eV": 0.0}], "passivated_in_HSE06": [{"charge": "0", "net_spin_moment_mu_B": 0, "atoms": [{"atom": "O256", "bonds_angstrom": {"H257": 0.966, "Si8": 1.66}, "bond_angles_degrees": [114.2], "iao_charge": -0.81}, {"atom": "H257", "bonds_angstrom": {"O256": 0.966}, "iao_charge": 0.4}, {"atom": "Si8", "bonds_angstrom": {"O256": 1.66, "Si15": 2.35, "Si16": 2.355, "Si5": 2.417}, "bond_angles_degrees": [104.9, 106.3, 109.3, 109.7, 112.5, 113.7], "iao_charge": 0.54, "iao_charge_in_the_clean_stack": 0.07}], "new_bonds_angstrom": {"Si8–O256": 1.66, "O256–H257": 0.97}, "largest_move_of_a_host_atom_angstrom": {"within 5 Å": 0.08, "beyond": 0.03}, "included_correction_for_periodic_images_eV": 0.0, "near_atoms_angstrom": {"O256": [-0.11, 0.03, -0.5], "H257": [0.7, -0.5, -0.52], "Si8": [-0.6, 0.47, 1.02], "Si16": [1.14, 1.43, 2.29], "Si15": [-1.55, -1.3, 2.25], "O121": [1.87, -2.54, -0.35], "Si5": [-2.34, 2.14, 0.88], "O203": [2.99, 0.03, -1.63], "O123": [-2.68, 2.31, -0.69], "O184": [1.06, -1.7, -3.01], "Al150": [2.25, -0.44, -3.07], "Al255": [1.43, -3.17, -1.91], "Al136": [-0.77, -1.99, -3.36], "O246": [-1.14, -0.3, -3.88], "O222": [-0.42, -3.36, -2.24], "O223": [1.56, 1.15, -3.61], "Si3": [2.74, -2.97, 0.93], "Al163": [3.87, 1.37, -1.15], "Si22": [-0.15, 2.76, 3.74], "Si23": [-2.82, 0.01, 3.76], "Si13": [-1.49, 3.94, 2.22]}}], "hydrogen's_vibrations_in_r²SCAN": {"charge": "0", "stretches_with_only_that_bond's_atoms_moving_per_cm": [{"bond": "O256–H257", "length_angstrom": 0.972, "with_H": {"harmonic": 3632, "anharmonic_fundamental": 3428}, "with_D": {"harmonic": 2644, "anharmonic_fundamental": 2536}}]}, "higher_forms_with_the_passivant": {"charge 0": {"r²SCAN": [{"eV_higher": 0.23, "net_spin_moment_mu_B": 0, "new_bonds_angstrom": {"Si8–O256": 1.67, "O256–H257": 0.97}}]}}, "run_times": ["r²SCAN relaxation in our DFT code, 9 runs (254 to 255 atoms): 63 to 378 s each on 16 vCPUs (AMD EPYC, Intel Xeon).", "search of the defect's forms with the learned potential PET-MAD, 3 runs (254 to 256 atoms): 334 to 425 s each on 16 vCPUs (AMD EPYC, Intel Xeon).", "r²SCAN single point with a search for lower states in our DFT code, 4 runs (254 to 255 atoms): 94 to 276 s each on 16 vCPUs (AMD EPYC).", "r²SCAN rough single points on the proposed forms in our DFT code, 3 runs (254 to 256 atoms): 28 to 253 s each on 16 vCPUs (Intel Xeon).", "HSE06 relaxation in our DFT code (255 atoms): 289 s on 16 vCPUs (AMD EPYC).", "HSE06 single point with a search for lower states in our DFT code (255 atoms): 433 s on 32 vCPUs (AMD EPYC).", "HSE06 relaxation in our DFT code, 3 runs (254 atoms): 16 to 19 s each on one H200.", "HSE06 single point with a search for lower states in our DFT code, 3 runs (254 atoms): 31 to 41 s each on one H200.", "HISS single point with a search for lower states in our DFT code, 3 runs (254 atoms): 46 to 63 s each on one H200.", "HISS single point with a search for lower states in our DFT code (255 atoms): 512 s on 32 vCPUs (AMD EPYC).", "TASK single point with a search for lower states in our DFT code, 4 runs (254 to 255 atoms): 87 to 277 s each on 16 vCPUs (AMD EPYC, Intel Xeon).", "r²SCAN relaxation in our DFT code, 5 runs (256 atoms): 12 to 15 s each on one H100.", "relaxations with a learned potential, and not DFT, 2 runs (256 atoms): 4 to 13 s each on one shared H100.", "r²SCAN single point with a search for lower states in our DFT code (256 atoms): 11 s on one H100.", "HSE06 relaxation in our DFT code (256 atoms): 21 s on one H100.", "HSE06 single point with a search for lower states in our DFT code (256 atoms): 32 s on one H100.", "HISS single point with a search for lower states in our DFT code (256 atoms): 47 s on one H100.", "r²SCAN displacements of hydrogen in our DFT code (256 atoms): 353 s on 16 vCPUs (AMD EPYC 9755)."]}